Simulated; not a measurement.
{"step": "a step that breaks Si18–Si49, Al133–O180, Al168–O195 and H257–H258 and forms Si18–H258, Si49–H258, Al128–O245 and Al168–H257, which the search gave in place of the N vacancy + H₂ → 2 H on its cations, in a cell of charge +1", "site": "a vacancy of N", "place": "0.3 Å into the amorphous Si₃N₄ from interface 1, amorphous Si₃N₄ under amorphous Al₂O₃", "stack": "amorphous Al₂O₃ on amorphous Si₃N₄", "model": "The clean cell has 256 atoms and is 11.0 × 11.0 Å in the plane. It repeats 12 Å of amorphous Si₃N₄ and 11 Å of amorphous Al₂O₃, with no vacuum. The periodic stack has 12 Å of amorphous Si₃N₄ and 11 Å of amorphous Al₂O₃, with two abrupt interfaces and no hydrogen. Both glasses were melted and quenched together, with walls to keep their atoms from mixing, on the learned potential NEP89, and then annealed on the learned potential PET-MAD, while a restraint kept the layers from polarising along the normal. This one was chosen from 8 that r²SCAN relaxed, by their energies, gaps, built-in fields and odd coordinations. r²SCAN aged it by keeping whichever of 280 local disturbances lowered it, and relaxed its atoms and its period at a fixed area. It keeps a mean in-plane compression of 3 GPa, the interfaces' own included. The disorder of so small a cell leaves a built-in field of about 0.4 V/nm in the amorphous Si₃N₄ and 0.8 V/nm in the amorphous Al₂O₃, in r²SCAN. It is one model of many possible local structures. Its offsets depend much on the model, and shouldn't be taken for a real stack's. It puts Al₂O₃'s conduction edge over 1 eV under Si₃N₄'s, where this study's stacks of each on Si imply about 0.3 eV.", "method": "Plane-wave PAW DFT in our DFT code, with waves that fade out about a cutoff of 510 eV and end at 561, the one k-point (¼, ¼, ¼) and 0.01 eV of Gaussian smearing. A model of springs sketched routes for this step, with its possible partners and the sides from which they meet. PET-MAD and another learned potential followed those, and proposed 3 routes. The meta-GGA r²SCAN took a single point at each one's top, and relaxed the ends of each, with all atoms free in a fixed lattice. It ran a climbing-image nudged elastic band of five inner images on 1 of them. The screened hybrid HSE06 then relaxed that route's ends and band again. The values in the double range-separated hybrid HISS are single points on HSE06's structures. A charge's periodic images are removed by this study's own solution of Komsa and Pasquarello's model for layered dielectrics. A band edge is the bulk's in the same functional, lined up by the potential in its layer. Every functional's start, top and end were solved with a search for lower electronic states. This is one step at one site of one model, and another mechanism can be lower. The energies have no vibrations, tunnelling or temperature.", "known_errors": "Against 10 measured activation energies of H₂'s reaction with dangling bonds and of the H's loss, with zero-point terms, HSE06 was 0.35 eV off on average (16% of their size). That missed our marks, but beat predicting no change between like cases. The others' mean misses were: HISS 0.36 eV (17%), r²SCAN 0.39 eV (18%). At the Si and Ge of a channel, its barriers counted from H₂ in the gas were on average 0.33 eV too low (21%), and its energies to free an H atom 0.48 eV too high (18%). Some of the measured barriers count from H₂ dissolved in the oxide, which could move that first error by 0.1 eV (6%) either way. Those are all in Si, SiGe, SiC or SiO₂, and no other material's, passivant's or step's energy was checked. In 162 cases drawn at random, a wider search from another seed found a top over 0.1 eV lower in r²SCAN for 11, by up to 1.05 eV (65% of its barrier). In 124 cases, VASP's r²SCAN barrier on the same structures differed by 0.01 eV on average (0.9%).", "notes": ["The path was begun for the named step, so a more direct one between these ends can be much lower.", "In HSE06 and r²SCAN the step between the relaxed ends differs from its name, as Si18–Si49 also breaks, Si18–H258 also forms and Si18–H257 is parted at both ends."], "conventions": "The reaction energy is the end's less the start's. Each is this route's own local minimum, with the reactants or the products side by side, and their lowest form can lie well under it. Atoms keep their numbers in the clean stack, but for added ones and the site's own H, which follow those, and z runs across the layers. Each near atom is given in one periodic image, so a bond may cross the cell's edge. An IAO charge is an atom's charge in our DFT code's intrinsic atomic orbitals. This thin cell's gap is wider than the bulk's, so it can hold a carrier on atoms that it would leave in a thick layer.", "bonds_in_HSE06": {"broken": ["Si18–Si49", "Al133–O180", "Al168–O195", "H257–H258"], "formed": ["Si18–H258", "Si49–H258", "Al128–O245", "Al168–H257"]}, "barrier_eV": {"HSE06": 0.74, "HISS": 0.74, "r²SCAN": 0.74}, "reverse_barrier_eV": {"HSE06": 1.22, "HISS": 1.41, "r²SCAN": 1.17}, "reaction_energy_eV": {"HSE06": -0.49, "HISS": -0.67, "r²SCAN": -0.44}, "agreement_of_the_functionals": {"spread_of_the_barrier": "0.00 eV, or 0% of HSE06's barrier", "all_give_the_reaction_energy_one_sign": true}, "paths": {"HSE06": {"distance_along_it_angstrom": [0.0, 1.23, 2.31, 3.38, 4.44, 5.38, 6.4], "uncorrected_energy_eV": [0.0, 0.06, 0.25, 0.48, 0.73, -0.23, -0.5], "lengths_angstrom": {"Si18–Si49": [2.41, 2.42, 2.46, 2.49, 2.65, 3.02, 3.1], "Si18–H257": [3.96, 3.41, 2.99, 2.76, 2.55, 2.64, 2.53], "Si18–H258": [3.37, 2.75, 2.28, 2.22, 1.93, 1.69, 1.68], "Si49–H258": [3.97, 3.3, 2.71, 2.38, 1.9, 1.53, 1.51], "Al128–O245": [2.51, 2.53, 2.55, 2.48, 2.38, 2.34, 2.12], "Al133–O180": [2.2, 2.2, 2.23, 2.12, 2.19, 2.33, 2.51], "Al168–O195": [1.94, 1.96, 2.02, 2.58, 2.88, 2.93, 2.81], "Al168–H257": [3.6, 2.76, 2.25, 2.02, 1.69, 1.56, 1.59], "H257–H258": [0.74, 0.74, 0.74, 0.76, 0.9, 1.65, 1.76]}}, "r²SCAN": {"distance_along_it_angstrom": [0.0, 1.28, 2.34, 3.72, 4.66, 5.97, 7.26], "uncorrected_energy_eV": [0.0, 0.08, 0.31, 0.58, 0.74, -0.3, -0.44], "lengths_angstrom": {"Si18–Si49": [2.41, 2.43, 2.46, 2.52, 2.68, 3.12, 3.11], "Si18–H257": [3.97, 3.41, 3.02, 2.9, 2.69, 2.64, 2.51], "Si18–H258": [3.39, 2.74, 2.32, 2.32, 2.02, 1.68, 1.67], "Si49–H258": [3.99, 3.28, 2.71, 2.36, 1.9, 1.52, 1.51], "Al128–O245": [2.52, 2.54, 2.55, 2.47, 2.42, 2.31, 2.13], "Al133–O180": [2.17, 2.17, 2.18, 2.04, 2.12, 2.43, 2.49], "Al168–O195": [1.94, 1.96, 2.05, 2.89, 3.05, 3.04, 2.77], "Al168–H257": [3.63, 2.78, 2.25, 1.97, 1.68, 1.55, 1.59], "H257–H258": [0.74, 0.74, 0.74, 0.77, 0.91, 1.71, 1.77]}}}, "hydrogen's_vibrations_in_r²SCAN": {"moving_atoms_with_all_others_held": ["H257", "H258"], "harmonic_modes_per_cm": {"start": [279, 449, 467, 633, 837, 4471], "top": ["344i", 620, 890, 1227, 1530, 2248], "end": [691, 789, 975, 1091, 2001, 2215]}, "zero_point_energy_to_add_eV": {"barrier": {"H": -0.039, "D": -0.027}, "reverse_barrier": {"H": -0.077, "D": -0.055}, "reaction_energy": {"H": 0.039, "D": 0.027}}}, "rates": {"about": "Estimates as (kT/h) exp(−barrier/kT), with any zero-point term above, and with no entropy or tunnelling. They are for atoms that already lie as at that end, so the supply of a reactant isn't in them. A barrier under 0.15 eV has none, nor has a path with no top between its ends, or an end that is held or that lies over a dip. The isotope ratio is from the harmonic partition functions of the modes above. An error of 0.1 eV is a factor of 18 at 125 °C, and of 6 at 400 °C.", "forward at 125 °C": {"log10_per_second": {"HSE06": 4.0, "HISS": 4.0, "r²SCAN": 4.0}, "spread_in_decades": 0.0, "rate_over_that_with_D_for_every_moving_H": 2.3}, "forward at 400 °C": {"log10_per_second": {"HSE06": 7.9, "HISS": 7.9, "r²SCAN": 7.9}, "spread_in_decades": 0.0, "rate_over_that_with_D_for_every_moving_H": 2.1}, "reverse at 125 °C": {"log10_per_second": {"HSE06": -1.5, "HISS": -4.0, "r²SCAN": -0.9}, "spread_in_decades": 3.1, "rate_over_that_with_D_for_every_moving_H": 2.0}, "reverse at 400 °C": {"log10_per_second": {"HSE06": 4.6, "HISS": 3.2, "r²SCAN": 5.0}, "spread_in_decades": 1.8, "rate_over_that_with_D_for_every_moving_H": 1.7}}, "electrons_in_HSE06": {"gap of amorphous Si₃N₄, eV": 4.44, "start": {"iao_charges": {"H257": 0.03, "H258": -0.01, "Si49": 1.07, "Si18": 1.21, "Al168": 1.35}, "localised orbitals over the valence edge of amorphous Si₃N₄": [{"eV": 2.98, "spin": "both", "filling": 0.0, "largest_shares": {"Al168": 0.12, "O195": 0.1, "Si49": 0.08, "Al129": 0.07}}]}, "top": {"iao_charges": {"H257": -0.1, "H258": 0.06, "Si49": 1.17, "Si18": 1.28, "Al168": 1.29}, "localised orbitals over the valence edge of amorphous Si₃N₄": [{"eV": 3.26, "spin": "both", "filling": 0.0, "largest_shares": {"H258": 0.08, "Si49": 0.07, "Al168": 0.07, "H257": 0.07}}]}, "end": {"iao_charges": {"H257": -0.26, "H258": -0.22, "Si49": 1.48, "Si18": 1.5, "Al168": 1.21}, "localised orbitals over the valence edge of amorphous Si₃N₄": [{"eV": 3.23, "spin": "both", "filling": 0.0, "largest_shares": {"H258": 0.13, "Si18": 0.1, "Si49": 0.08, "O195": 0.06}}]}}, "ends_in_HSE06": {"start": [{"atom": "H257", "bonds_angstrom": {"H258": 0.737}}, {"atom": "H258", "bonds_angstrom": {"H257": 0.737}}, {"atom": "Si49", "bonds_angstrom": {"N123": 1.724, "N67": 1.757, "O195": 1.909, "Si18": 2.408}, "bond_angles_degrees": [100.7, 104.9, 106.8, 106.8, 113.6, 124.1]}, {"atom": "Si18", "bonds_angstrom": {"N115": 1.679, "N72": 1.708, "N110": 1.713, "Si49": 2.408}, "bond_angles_degrees": [91.4, 101.0, 113.3, 113.8, 116.8, 121.7]}, {"atom": "Al168", "bonds_angstrom": {"O234": 1.706, "O230": 1.755, "O221": 1.782, "O195": 1.936}, "bond_angles_degrees": [95.8, 100.3, 100.4, 113.6, 120.0, 127.7]}], "end": [{"atom": "H257", "bonds_angstrom": {"Al168": 1.589}}, {"atom": "H258", "bonds_angstrom": {"Si49": 1.509, "Si18": 1.678}, "bond_angles_degrees": [153.9]}, {"atom": "Si49", "bonds_angstrom": {"H258": 1.509, "O195": 1.671, "N123": 1.692, "N67": 1.695}, "bond_angles_degrees": [97.7, 108.8, 109.0, 111.4, 112.8, 116.0]}, {"atom": "Si18", "bonds_angstrom": {"N115": 1.641, "N72": 1.655, "N110": 1.66, "H258": 1.678}, "bond_angles_degrees": [92.5, 102.8, 104.3, 112.1, 119.8, 119.8]}, {"atom": "Al168", "bonds_angstrom": {"H257": 1.589, "O234": 1.714, "O221": 1.766, "O230": 1.773}, "bond_angles_degrees": [91.0, 94.0, 101.5, 111.2, 121.3, 133.6]}]}, "near_atoms_in_HSE06_angstrom": {"start": {"H258": [2.37, -1.17, 0.13], "H257": [2.93, -1.3, 0.6], "Si49": [-1.23, -0.15, -1.2], "Si18": [0.6, 1.41, -1.12], "O195": [-0.53, -1.58, -0.15], "Al168": [-0.49, -0.87, 1.65], "N115": [0.89, 2.37, 0.23], "N72": [2.13, 0.66, -1.32], "Al149": [-0.36, 2.24, 1.48], "O230": [-1.09, 0.68, 2.21], "N67": [-2.82, 0.16, -0.52], "O221": [1.14, -0.86, 2.38], "N87": [-1.99, 2.5, 0.67], "N110": [-0.02, 2.27, -2.46], "O234": [-1.69, -1.91, 2.27], "Al150": [2.21, 0.62, 2.34], "O213": [3.36, 0.88, 1.14], "N123": [-1.47, -0.56, -2.85], "O236": [0.99, 1.8, 2.83], "O217": [1.73, -3.27, -0.4], "Si40": [-3.06, 1.93, -0.5], "Si29": [3.56, 1.07, -0.42], "Si4": [2.43, -0.18, -2.73], "Al133": [-2.97, 1.16, 1.85], "N59": [1.05, 0.06, -3.66], "Si11": [2.07, 3.57, 0.13], "N60": [2.9, -1.7, -2.4], "Si3": [0.67, 1.74, -3.92], "Al158": [-0.17, 1.18, 4.15], "Si36": [3.03, -3.09, -1.46], "Si20": [-3.1, -1.03, -3.09], "Al177": [1.11, -1.71, 4.02], "O180": [-4.41, 2.07, 0.47], "O192": [4.19, -3.18, -0.36], "O256": [4.37, -1.84, 2.27], "O245": [-1.66, 1.59, 4.89], "Al135": [4.26, -3.28, 1.37], "Al128": [-2.32, 1.0, 7.25]}, "top, those over 0.1 Å from the start": {"H258": [0.0, 0.0, 0.0], "H257": [0.51, -0.39, 0.63], "Si49": [-1.37, -0.34, -1.28], "O195": [-0.99, -1.87, -0.56], "Al168": [-0.37, -0.76, 2.03], "O230": [-1.07, 0.75, 2.52], "N67": [-2.9, 0.12, -0.61], "O221": [1.27, -0.88, 2.63], "N87": [-1.98, 2.35, 0.74], "N110": [-0.08, 2.18, -2.5], "O234": [-1.63, -1.88, 2.2], "O213": [3.19, 0.5, 1.01], "N123": [-1.54, -0.53, -2.97], "O217": [1.64, -3.13, -0.41], "Si29": [3.52, 0.98, -0.45], "Al133": [-3.0, 1.18, 1.95], "Si20": [-3.15, -1.03, -3.18], "Al177": [1.19, -1.72, 4.22], "O192": [4.1, -3.11, -0.34], "O256": [4.43, -1.9, 2.35], "O245": [-1.65, 1.63, 5.03]}, "end, those over 0.1 Å from the start": {"H258": [-0.42, 0.5, -0.9], "H257": [0.05, 0.27, 0.79], "Si49": [-1.5, -0.47, -1.3], "Si18": [0.77, 1.65, -1.21], "O195": [-0.9, -1.82, -0.52], "Al168": [-0.42, -0.66, 1.99], "N115": [0.84, 2.54, 0.17], "N72": [2.12, 0.72, -1.42], "Al149": [-0.29, 2.08, 1.51], "O230": [-1.18, 0.72, 2.8], "N67": [-2.98, 0.06, -0.65], "O221": [1.22, -0.92, 2.58], "N87": [-2.0, 2.19, 0.81], "O234": [-1.63, -1.86, 2.15], "O213": [3.17, 0.52, 1.0], "N123": [-1.57, -0.56, -2.99], "O217": [1.66, -3.11, -0.39], "Si40": [-3.11, 1.79, -0.44], "Al133": [-2.9, 1.11, 2.14], "Si11": [2.12, 3.64, 0.18], "Al158": [-0.25, 1.2, 4.31], "Si20": [-3.19, -1.04, -3.21], "Al177": [1.16, -1.72, 4.18], "O192": [4.12, -3.09, -0.35], "O256": [4.44, -1.89, 2.33], "O245": [-1.69, 1.62, 5.22], "Al128": [-2.27, 1.07, 7.19]}}, "run_times": ["r²SCAN relaxation in our DFT code (256 atoms): 40 s on 16 vCPUs (AMD EPYC).", "r²SCAN single point with a search for lower states in our DFT code, 4 runs (256 to 257 atoms): 75 to 118 s each on 16 vCPUs (AMD EPYC).", "sketches of the reaction's routes from a model of springs: 4 s on 2 vCPUs (Intel Xeon).", "searches for saddles and their ends with a learned potential, and not DFT (257 atoms): 44 s on one shared H100.", "r²SCAN single point in our DFT code, 3 runs (257 atoms): 34 to 55 s each on 16 vCPUs (Intel Xeon, Intel Xeon 6975P-C).", "r²SCAN relaxation of a reaction's end in our DFT code, 6 runs (257 atoms): 45 to 139 s each on 16 vCPUs (AMD EPYC, Intel Xeon, Intel Xeon 6975P-C).", "search of the reaction's routes with the learned potential PET-MAD (257 atoms): 1,086 s on 16 vCPUs (Intel Xeon).", "r²SCAN elastic band in our DFT code (257 atoms): 994 s on 16 vCPUs (Intel Xeon).", "HSE06 relaxation in our DFT code (256 atoms): 243 s on 16 vCPUs (AMD EPYC).", "HSE06 single point with a search for lower states in our DFT code (256 atoms): 25 s on one H200.", "HSE06 relaxation of a reaction's end in our DFT code, 2 runs (257 atoms): 504 to 564 s each on 16 vCPUs (Intel Xeon, Intel Xeon Platinum 8259CL).", "HSE06 elastic band in our DFT code (257 atoms): 7,619 s on 16 vCPUs (Intel Xeon).", "HSE06 single point with a search for lower states in our DFT code, 3 runs (257 atoms): 27 s each on one H100.", "HISS single point with a search for lower states in our DFT code, 3 runs (257 atoms): 41 s each on one H100.", "HISS single point with a search for lower states in our DFT code (256 atoms): 45 s on one H200.", "r²SCAN displacements of hydrogen in our DFT code, 3 runs (257 atoms): 161 to 289 s each on 16 vCPUs (AMD EPYC, Intel Xeon)."]}